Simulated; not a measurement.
{"formula": "C12H16GaNO5W", "space_group": "P-1", "property": "orbital make-up of the electronic states", "method": {"name": "r²SCAN+rVV10, with Löwdin's projections of the states", "program": "our DFT code", "known_error": "In our tests on 61 crystals, our DFT code and VASP agreed within 0.05 eV on a centre and 1 point on a share nine times in ten, but another choice of orbitals often changes a share by 10 to 60% of itself, and typically moves a centre by 0.1 eV, or by 0.3 for an early metal's d and 0.7 for a metal's p."}, "notes": ["Our DFT code projects the states on free atoms' orbitals, made orthogonal by Löwdin's method, and our own script averages over energy, so counts and shares are approximate.", "A shell's centre is the mean energy of the middle 80% of its filled states, over all its element's atoms, and its marks are the means around their 10% and 90% points. Its count includes its share of the bonds, so a formally empty shell has one too.", "Energies are from the valence-band top, and states are counted down to −12 eV, or −17 for Ga 4s. A shell may have gaps between its marks, so its centre is a mean and needn't be a level. Weight in a distant band can pull a mark far out, and the centre too.", "The shares of the highest filled and the lowest empty state are means over any states that are degenerate with them. Those within 0.3 eV can differ, since a flatter band nearby can outweigh that state.", "The rest of the states lies in shells that aren't named, such as most elements' outer s, or in no orbital, as between the atoms. Most metals' empty p shells aren't projected on, so their neighbours' counts and shares take in part of that weight.", "These states are calculated without spin–orbit coupling, which would split W 5d.", "The remaining notes are on the crystal's structure and ground state.", "In a crystal of molecules, the gap in r²SCAN+rVV10 was typically 35 to 45% narrower than by G₀W₀ in our tests."], "caution": "Some of these results are doubtful; see the notes after them.", "values": {"filled_shells": {"N 2p": {"electrons_per_atom": 3.4, "centre_eV": -5.32, "lower_mark_eV": -10.3, "upper_mark_eV": -1.3}, "H 1s": {"electrons_per_atom": 0.8, "centre_eV": -4.51, "lower_mark_eV": -9.5, "upper_mark_eV": -1.7}, "Ga 4s": {"electrons_per_atom": 0.9, "centre_eV": -6.07, "lower_mark_eV": -8.3, "upper_mark_eV": -3.2}, "Ga 4p": {"electrons_per_atom": 1.7, "centre_eV": -2.27, "lower_mark_eV": -5.3, "upper_mark_eV": -1.1}, "W 5d": {"electrons_per_atom": 5.2, "centre_eV": -2.03, "lower_mark_eV": -7.1, "upper_mark_eV": 0.0}, "C 2p": {"electrons_per_atom": 2.7, "centre_eV": -5.04, "lower_mark_eV": -8.4, "upper_mark_eV": -1.9}, "O 2p": {"electrons_per_atom": 4.4, "centre_eV": -6.15, "lower_mark_eV": -8.7, "upper_mark_eV": -3.2}}, "shares_within_0.3_eV_of_the_valence_band_top_percent": {"W 5d": 54, "O 2p": 24, "C 2p": 16, "H 1s": 3, "Ga 4p": 2, "the rest": 1}, "shares_within_0.3_eV_of_the_conduction_band_bottom_percent": {"C 2p": 60, "O 2p": 26, "H 1s": 3, "Ga 4p": 2, "Ga 4s": 1, "N 2p": 1, "W 5d": 1, "the rest": 6}, "shares_of_the_highest_filled_state_percent": {"W 5d": 54, "O 2p": 24, "C 2p": 17, "H 1s": 3, "Ga 4p": 1, "the rest": 1}, "shares_of_the_lowest_empty_state_percent": {"C 2p": 61, "O 2p": 26, "H 1s": 2, "Ga 4p": 2, "N 2p": 1, "W 5d": 1, "the rest": 7}}, "structure": {"cell": {"a": 6.874, "b": 10.265, "c": 11.245, "alpha": 79.13, "beta": 85.21, "gamma": 73.56}, "sites": [["N", "2i", 0.1954, 0.1591, 0.3013], ["H", "2i", -0.0014, 0.4134, 0.439], ["H", "2i", -0.0093, 0.8979, 0.5542], ["H", "2i", 0.0292, 0.9449, 0.692], ["H", "2i", 0.0833, 0.644, 0.9198], ["H", "2i", 0.1007, 0.4372, 0.1044], ["H", "2i", 0.1367, 0.4823, 0.3166], ["H", "2i", 0.1986, 0.5134, 0.7516], ["H", "2i", 0.145, 0.1401, 0.1259], ["H", "2i", 0.2655, 0.7048, 0.5987], ["H", "2i", 0.2632, 0.2113, 0.461], ["H", "2i", 0.2781, 0.7395, 0.7451], ["H", "2i", 0.3366, 0.2211, 0.1369], ["H", "2i", 0.333, 0.9344, 0.2154], ["H", "2i", 0.3642, 0.9156, 0.4652], ["H", "2i", 0.3885, 0.2748, 0.3288], ["H", "2i", 0.38, 0.9831, 0.7055], ["Ga", "2i", 0.4202, 0.978, 0.3348], ["W", "2i", 0.3928, 0.7501, 0.205], ["C", "2i", 0.0046, 0.8623, 0.6516], ["C", "2i", 0.0267, 0.3573, 0.1444], ["C", "2i", 0.0813, 0.6111, 0.7357], ["C", "2i", 0.0729, 0.3961, 0.3515], ["C", "2i", 0.1222, 0.7537, 0.2952], ["C", "2i", 0.1761, 0.7279, 0.6809], ["C", "2i", 0.1843, 0.2154, 0.169], ["C", "2i", 0.2433, 0.2598, 0.3662], ["C", "2i", 0.2588, 0.8376, 0.0419], ["C", "2i", 0.3293, 0.2393, 0.8661], ["C", "2i", 0.4299, 0.5656, 0.1611], ["C", "2i", 0.4681, 0.3423, 0.6365], ["O", "2i", 0.0261, 0.2429, 0.6484], ["O", "2i", 0.1687, 0.2349, 0.9007], ["O", "2i", 0.1874, 0.8842, 0.9495], ["O", "2i", 0.3859, 0.3982, 0.5485], ["O", "2i", 0.4521, 0.459, 0.1339]], "relaxed_in": "r²SCAN+rVV10", "starting_structure": "a measured one from the Crystallography Open Database"}, "ground_state": {"method": "r²SCAN+rVV10", "program": "our DFT code", "energy_above_hull_meV_per_atom": 319, "magnetic_order": "none"}, "notes_on_the_results": {"notes": ["What a shell has below the lowest energy that is counted, as in the 2s bands of N, O and F, is left out, so its count can be short. That limit may run through a band here, so the marks and centres of N 2p may depend on it.", "The remaining notes are on the crystal's structure and ground state.", "Its volume ends 7% smaller than in the measured structure from which it began. The calculation leaves out thermal and zero-point expansion."]}, "run_times": {"this_property": ["Our DFT code, r²SCAN+rVV10 single point with density of states (72 atoms, 36 k-points, 270-point k-mesh for the density of states): 6.5 min on 16 vCPUs (Intel Xeon)."]}}